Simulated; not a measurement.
{"material": "amorphous HfAl₂O₅", "defect": "Sn in place of Al", "method": "These results are calculated by density functional theory, in the hybrid HSE06 unless a key names another functional. The film is modelled by 6 periodic cells, with no surface, which were chosen from 8 for a low energy and a wide gap. First the learned potential PET-MAD-S 1.6 quenched them from the melt at about 70 K/ps, with springs to keep hot anions from pairing. r²SCAN then aged each by keeping whichever of over 100 local disturbances lowered it, and r²SCAN+rVV10 relaxed it to zero stress. Plain r²SCAN then relaxed its atoms once more. Each site is a random Al atom of a cell. The film only relaxes about the defect, and isn't melted or annealed with it, so an impurity that was there during growth may be bonded otherwise. Our plane-wave PAW DFT code relaxed each charge at fixed volume and spin, first in r²SCAN (500 eV) from distorted starts and from the neighbouring charges' structures, and then in HSE06 (450 eV) from the best of those, at the k-point (¼, ¼, ¼), with Γ too for the band edges. Spin–orbit coupling and zero-point motion are left out. Charged cells have Kumagai and Oba's correction, and vertical levels that of Gake et al., both in our own code, with the film's dielectric constants from perturbation theory in r²SCAN, at Γ in one to three of its cells.", "known_error": "In our tests, mostly on vacancies, H and main-group guests in oxides and nitrides, a site's thermodynamic level in HSE06 moved by 0.05 eV in VASP at the same structures (root mean square), by 0.2 in a cell four times as large, and by 0.2 with 60% more starts, which moved a mean of six sites by 0.1. Most hardly moved, and a few by 1 eV or more. Those starts moved HSE06's vertical levels by 0.4 eV, and formation energies in both HSE06 and r²SCAN by 0.2, apart from two sites in Si₃N₄. Where we compared them, HSE06's gaps of such cells lay from about 1.5 eV under measured ones (SiO₂ and AlN) to about 1 over (Nb₂O₅), so whether a level near an edge is in a real film's gap isn't settled.", "check_against_measurements": "In HSE06, eleven vertical levels in amorphous oxides were 0.9 eV from measured absorption, photoemission and detrapping energies (root mean square), which misses our bar of 0.6, though an absorption also has the attraction that these leave out. The error in a change was 1.2 eV, against 2.1 for predicting none. HSE06's thermodynamic levels in two silicate glasses failed against redox potentials in melts: under 80% of pairs were in order, and changes were worse than predicting none. A melt compensates each charge and these cells don't, and the errors follow the defect's charge, by about 1 eV for each unit.", "definitions": "A level is the Fermi level at which two relaxed charges are equal in energy, whatever barrier lies between them. A vertical level keeps the atoms of its first charge, and has no attraction between electron and hole. Each method's edges are its own highest filled and lowest empty levels of the same cell with nothing added. They can be tail states, and they and the film's own traps can lie on the miscoordinated atoms that a fast quench leaves. U is the level at which a charge gains an electron less that at which it loses one. It is given only at sites where every carrier is on or beside the defect, and the spin on the Sn changes in both steps with no bond between anions made or broken, so its mean needn't be the difference of the mean levels. A carrier counts as spread if under about half of it lies in a sphere of 15 atoms' volume. So small a cell can't hold a shallow, hydrogen-like state. A state with no unpaired electron is spin-restricted. Each method has its own state of each charge, which is the lowest that it found, except that one with a spread carrier has to be 0.7 eV lower to count, and one with a carrier trapped elsewhere 0.5 eV. Charges that weren't tried can be lower, as the film itself can trap further carriers. A bond is any contact within 0.45 Å of the covalent radii's sum that no third atom bridges at over 80°. Formation energies have the Fermi level at the method's own valence edge, and exchange atoms with grey Sn and fcc Al. They leave out what the glass itself gained, where undoing the defect shows a gain. If the Sn held all the change, its formal valence would be the charge plus 3. An atom's spin or share is that in its Voronoi cell.", "charges_tried": ["+1", "0", "−1"], "site": "5 of 6", "place_angstrom": [3.36, 9.65, 9.55], "bonds_of_the_Al_that_was_there_in_r2scan": "O at 1.77, O at 1.78, O at 1.78, O at 1.81 Å", "the_host_cells_atoms_by_number_of_bonds_in_r2scan": {"Al": {"4": 15, "5": 12, "6": 1}, "Hf": {"5": 1, "6": 10, "7": 3}, "O": {"2": 6, "3": 56, "4": 8}}, "structure_before_relaxing_made_from_the_r2scan_host": {"lattice_angstrom": [[10.618, 0.159, -0.004], [0.159, 11.308, 0.23], [-0.005, 0.229, 10.898]], "positions_angstrom": {"Al1": [0.99, 9.96, 5.15], "Al2": [2.52, 11.26, 3.13], "Al3": [4.6, 9.72, 4.42], "Al4": [9.24, 10.96, 9.61], "Al5": [4.25, 2.27, 3.97], "Al6": [3.45, 5.4, 7.94], "Al7": [0.37, 10.29, 1.71], "Al8": [7.95, 9.86, 1.03], "Al9": [1.33, 5.86, 6.26], "Al10": [2.02, 4.98, 10.68], "Al11": [8.77, 0.58, 6.3], "Al12": [4.76, 6.37, 10.6], "Al13": [8.96, 1.45, 0.62], "Al14": [5.3, 5.09, 2.77], "Al15": [1.32, 0.73, 10.4], "Al16": [6.18, 1.04, 2.01], "Al17": [0.28, 8.64, 10.12], "Al18": [4.34, 3.21, 1.13], "Al19": [1.11, 1.17, 5.49], "Al20": [1.08, 3.37, 8.15], "Al21": [9.32, 8.65, 3.55], "Al22": [10.14, 5.83, 8.77], "Al23": [3.46, 7.29, 4.1], "Al24": [6.49, 0.38, 4.96], "Al25": [2.28, 7.64, 0.85], "Al26": [2.99, 8.5, 6.92], "Al27": [2.62, 1.19, 8.22], "Hf28": [7.99, 7.47, 10.2], "Hf29": [9.93, 8.75, 7.07], "Hf30": [6.82, 5.94, 7.63], "Hf31": [9.13, 1.92, 3.62], "Hf32": [6.51, 9.34, 7.4], "Hf33": [1.32, 2.82, 2.35], "Hf34": [6.52, 7.05, 4.59], "Hf35": [5.72, 0.67, 9.84], "Hf36": [5.57, 2.73, 7.17], "Hf37": [8.48, 2.88, 8.6], "Hf38": [5.12, 9.12, 1.51], "Hf39": [1.18, 5.87, 3.1], "Hf40": [9.1, 4.32, 5.71], "Hf41": [8.8, 5.41, 2.33], "O42": [9.84, 7.03, 2.91], "O43": [-0.4, 8.75, 5.03], "O44": [10.76, 5.18, 5.09], "O45": [4.16, 9.29, 8.01], "O46": [4.97, 4.94, 0.99], "O47": [6.89, 5.74, 3.03], "O48": [3.45, 5.52, 9.72], "O49": [10.42, 11.64, 10.9], "O50": [6.49, 10.65, 1.79], "O51": [8.18, 5.79, 0.59], "O52": [8.33, 10.14, 6.82], "O53": [2.52, 7.51, 2.63], "O54": [5.89, 7.5, 6.52], "O55": [1.64, 2.17, 9.41], "O56": [6.76, 1.24, 6.45], "O57": [10.59, 6.75, 7.27], "O58": [5.05, 4.78, 7.62], "O59": [10.23, 1.65, 1.87], "O60": [4.64, 5.96, 4.13], "O61": [2.31, 4.28, 3.22], "O62": [3.49, 8.68, 5.24], "O63": [6.07, 6.77, 9.51], "O64": [2.81, 6.82, 7.22], "O65": [4.97, 3.37, 2.82], "O66": [10.62, 11.42, 5.97], "O67": [7.7, 8.43, 4.06], "O68": [5.77, 10.23, 5.6], "O69": [8.99, 0.97, 8.14], "O70": [7.84, 5.96, 5.76], "O71": [7.95, 7.96, 8.06], "O72": [8.13, 0.37, 4.42], "O73": [9.1, 2.97, 10.39], "O74": [4.14, 7.57, 0.55], "O75": [10.39, 9.83, 8.73], "O76": [0.83, 8.78, 0.91], "O77": [2.26, -0.05, 4.84], "O78": [2.14, 8.4, 9.92], "O79": [8.38, 5.52, 8.87], "O80": [8.55, 3.84, 3.77], "O81": [9.14, 2.3, 5.74], "O82": [1.06, 10.2, 3.36], "O83": [5.16, 8.28, 3.45], "O84": [6.88, 8.38, 0.8], "O85": [0.81, 4.68, 9.48], "O86": [9.29, 9.92, 2.24], "O87": [1.63, 1.9, 6.98], "O88": [1.64, 6.0, 0.91], "O89": [4.33, 1.43, 8.38], "O90": [7.76, 1.75, 1.97], "O91": [5.18, 1.71, 0.68], "O92": [10.57, 4.48, 2.12], "O93": [4.48, 10.43, 10.74], "O94": [1.75, 0.12, 1.15], "O95": [4.0, 10.35, 2.89], "O96": [7.82, 0.41, 10.65], "O97": [10.08, 7.26, 9.83], "O98": [0.55, 2.11, 4.11], "O99": [2.31, 11.07, 9.36], "O100": [10.04, 3.94, 7.63], "O101": [2.12, 4.47, 7.22], "O102": [8.93, 9.39, 10.57], "O103": [7.35, 3.9, 7.08], "O104": [2.63, 3.32, 0.68], "O105": [5.53, 1.03, 3.66], "O106": [4.38, 2.61, 5.63], "O107": [2.01, 6.57, 4.81], "O108": [2.95, 1.66, 2.95], "O109": [6.58, 10.49, 9.0], "O110": [6.56, 2.34, 9.05], "O111": [1.36, 9.09, 6.71], "Sn112": [3.36, 9.65, 9.55]}}, "gap_in_hse06_ev": 5.74, "gap_in_r2scan_ev": 4.64, "levels": [{"charges": "+1/0", "above_valence_edge_in_hse06_ev": 4.02, "below_conduction_edge_in_hse06_ev": 1.72, "above_valence_edge_in_r2scan_ev": 3.18}, {"charges": "0/−1", "above_valence_edge_in_hse06_ev": 3.56, "below_conduction_edge_in_hse06_ev": 2.18, "above_valence_edge_in_r2scan_ev": 2.7}, {"charges": "+1/−1", "above_valence_edge_in_hse06_ev": 3.79, "below_conduction_edge_in_hse06_ev": 1.95, "above_valence_edge_in_r2scan_ev": 2.94}], "vertical_levels": [{"from_charge": "+1", "to_charge": "0", "above_valence_edge_in_hse06_ev": 5.49, "below_conduction_edge_in_hse06_ev": 0.25}, {"from_charge": "0", "to_charge": "+1", "above_valence_edge_in_hse06_ev": 2.22, "below_conduction_edge_in_hse06_ev": 3.52}, {"from_charge": "0", "to_charge": "−1", "above_valence_edge_in_hse06_ev": 5.09, "below_conduction_edge_in_hse06_ev": 0.66}, {"from_charge": "−1", "to_charge": "0", "above_valence_edge_in_hse06_ev": 1.61, "below_conduction_edge_in_hse06_ev": 4.13}], "u_by_charge_in_hse06_ev": {"0": -0.45}, "states_in_hse06": [{"charge": "+1", "unpaired_electrons": 0, "lowest_of_the_charges_tried_at_fermi_levels": "below 3.79 eV", "formation_energy_in_r2scan_ev": 2.48, "correction_included_in_hse06_ev": 0.3, "bonds_of_the_added_Sn": "O at 1.95, O at 1.97, O at 1.98, O at 2.00, O at 2.23 Å", "unpaired_electrons_tried_in_either_method": [0], "starts": {"HSE06": 1, "r²SCAN": 8}, "largest_force_ev_per_angstrom": 0.027, "relaxed_positions_of_atoms_that_moved_over_0.15_angstrom": {"Al2": [2.59, 11.27, 2.92], "Al3": [4.11, 10.21, 4.84], "Al7": [0.31, 10.45, 1.76], "Al17": [0.13, 8.66, 10.18], "Al25": [2.12, 7.61, 0.91], "Hf38": [5.19, 9.16, 1.68], "O46": [4.89, 5.06, 1.05], "O59": [10.22, 1.29, 1.91], "O60": [4.61, 5.86, 4.28], "O68": [5.64, 10.35, 5.69], "O74": [4.02, 7.77, 0.38], "O77": [2.45, -0.14, 4.98], "O78": [1.92, 8.21, 9.9], "O83": [5.07, 7.94, 3.2], "O93": [4.52, 10.59, 10.91], "O95": [4.04, 10.31, 3.06], "Sn112": [3.43, 9.46, 9.7]}}, {"charge": "0", "unpaired_electrons": 1, "carriers": "on or beside the defect", "formation_energy_in_r2scan_ev": 5.66, "bonds_of_the_added_Sn": "O at 2.04, O at 2.06, O at 2.06, O at 2.13 Å", "atoms_with_most_spin": [{"atom": "Sn112", "spin": 0.39}, {"atom": "O45", "spin": 0.17, "from_the_added_atom_angstrom": 2.0, "bonds": "Al at 1.77, Sn at 2.04, Hf at 2.33 Å"}, {"atom": "O78", "spin": 0.12, "from_the_added_atom_angstrom": 2.1, "bonds": "Al at 1.85, Al at 1.90, Sn at 2.06 Å"}, {"atom": "O93", "spin": 0.1, "from_the_added_atom_angstrom": 2.1, "bonds": "Hf at 2.05, Hf at 2.12, Sn at 2.13 Å"}], "other_minima": [{"uncorrected_energy_over_this_in_hse06_ev": 0.05, "unpaired_electrons": 1}], "unpaired_electrons_tried_in_either_method": [1], "starts": {"HSE06": 2, "r²SCAN": 19}, "largest_force_ev_per_angstrom": 0.014, "relaxed_positions_of_atoms_that_moved_over_0.15_angstrom": {"Al7": [0.3, 10.47, 1.77], "Al26": [2.95, 8.49, 6.78], "O45": [4.19, 9.43, 7.61], "O50": [6.57, 10.65, 1.94], "O59": [10.13, 1.27, 1.93], "O62": [3.4, 8.66, 5.11], "O76": [0.87, 8.95, 0.9], "O78": [1.94, 8.16, 9.95], "O92": [10.53, 4.3, 2.11], "O93": [4.56, 10.65, 10.93], "O94": [1.75, 0.33, 1.19], "O107": [2.08, 6.43, 4.84], "Sn112": [3.54, 9.39, 9.55]}}, {"charge": "−1", "unpaired_electrons": 0, "carriers": "on or beside the defect", "lowest_of_the_charges_tried_at_fermi_levels": "above 3.79 eV", "formation_energy_in_r2scan_ev": 8.35, "correction_included_in_hse06_ev": -0.02, "bonds_of_the_added_Sn": "O at 2.12, O at 2.14, O at 2.20, O at 2.40, Al at 2.92 Å", "other_minima": [{"uncorrected_energy_over_this_in_hse06_ev": 0.19, "unpaired_electrons": 0}], "unpaired_electrons_tried_in_either_method": [0, 2], "starts": {"HSE06": 2, "r²SCAN": 20}, "largest_force_ev_per_angstrom": 0.029, "relaxed_positions_of_atoms_that_moved_over_0.15_angstrom": {"Al3": [4.13, 10.16, 5.11], "Al7": [0.32, 10.45, 1.8], "Al25": [2.12, 7.6, 0.92], "Hf32": [6.45, 9.43, 7.25], "Hf38": [5.14, 9.24, 1.74], "Hf39": [1.13, 5.75, 3.19], "O45": [4.16, 9.85, 7.01], "O50": [6.58, 10.71, 1.95], "O53": [2.36, 7.39, 2.67], "O59": [10.21, 1.29, 1.91], "O60": [4.62, 5.82, 4.26], "O62": [3.35, 8.6, 5.06], "O68": [5.91, 10.21, 5.36], "O74": [4.02, 7.71, 0.59], "O76": [0.81, 8.92, 0.96], "O77": [2.42, -0.09, 4.92], "O78": [1.89, 8.15, 10.0], "O83": [5.06, 7.91, 3.21], "O88": [1.52, 5.92, 0.98], "O92": [10.49, 4.27, 2.17], "O93": [4.55, 10.63, 10.98], "O95": [4.09, 10.32, 3.19], "O105": [5.63, 1.2, 3.64], "O107": [2.08, 6.42, 4.84], "O109": [6.44, 10.49, 8.92], "Sn112": [3.62, 9.27, 9.52]}}]}